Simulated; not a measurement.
{"material": "amorphous SiO₂/largely crystalline HfO₂ with an oxide layer of 50% Hg and 50% Zr", "family": "dipole layers between amorphous silica and largely crystalline hafnia", "design": {"dopant": "Zr", "codopant": "Hg", "share": 50}, "added_cations_1e14_per_cm2": {"Hg": 3.63, "Zr": 3.63}, "method": "Learned potentials made this structure. NEP89 quenched the two films, and PET-MAD relaxed them, and then, with every mass set to 25 u, melted the middle of the stack at 5000 K, held it at 3200 K for 4.5 ps, cooled it to 1400 K in 9 ps and then to 100 K, and relaxed it. r²SCAN at 500 eV (PAW, Γ point, dipole correction) then relaxed it for up to 12 steps, towards 0.12 eV/Å. Atoms tagged 0 stayed where the potentials put them, and those tagged 2 moved as one body. The undoped stacks' and crystalline oxides' values were calculated beforehand in the DFT code, with the same PAW files. A threshold shift is the vacuum step of a blank, which is the same stack with a layer of HfO₂, less this stack's.", "check_against_measurements": "This method missed its check: for six elements, differences between mean shifts were 0.32 V off, where 0.25 was allowed and predicting no change gives 0.44. That supports a large change's direction, and not its size. The other quantities are unchecked. No measured shift was compared for Hg. No measured shift was compared for Zr.", "limits": "There is no silicon channel, gate metal or fixed charge, and the layer was put at the interface by hand. The potentials have no explicit long-range electrostatics. PET-MAD's energies favour large dipoles more than r²SCAN's do, so it probably exaggerates differences between layers. The slab's free faces can set its gap. The melt's height is fixed by an assumed volume for each oxide, which the added thickness mostly repeats.", "note": "This is one small glass. Its step scatters from glass to glass by 0.6 to 1.2 V, depending on the layer, so only the mean of many is a prediction. A state's shares are as the DFT code divides it among the atoms, and another division would give other shares.", "zero_of_the_shifts": "The blank only adds HfO₂ to HfO₂, which should shift nothing, yet its vacuum step lies 0.26 ± 0.05 V from that of the stack with no layer, for an unknown cause. So the zero of these shifts is unsure by about that much, and those from the blank were mostly more negative than the measured ones.", "r2SCAN": {"vacuum_step_hafnia_less_silica_eV": -0.864, "slab_gap_eV": 0.845, "highest_filled_state_shares": {"O": 0.85, "Si": 0.0, "Hf": 0.03, "Zr": 0.03, "Hg": 0.09}, "lowest_empty_state_shares": {"O": 0.38, "Si": 0.01, "Hf": 0.0, "Zr": 0.02, "Hg": 0.6}, "threshold_shift_V": -0.532, "largest_force_left_eV_per_angstrom": 0.925, "dopants": {"Hg": {"effective_coordination_number": 2.23, "oxygen_bond_angstrom": 2.059, "share_of_its_oxygens_on_Si": 0.56, "share_of_its_oxygens_on_Hf": 0.11}, "Zr": {"effective_coordination_number": 5.43, "oxygen_bond_angstrom": 2.099, "share_of_its_oxygens_on_Si": 0.17, "share_of_its_oxygens_on_Hf": 0.67}}, "Si_O_Si_bridges": 44, "oxygens_on_one_Si": 8, "O_O_bonds": 0}, "structure_from_the_learned_potentials": {"cell_angstrom": [10.5, 10.5, 29.0], "elements": "O O Si O Si O O O O O Si Si O O O O O O O Si O O Si O O O O O Si O O O O Si O Si O Si O O Si O O O Si O O O Si O Si Si Si Si Si O O O O O O O O O Si Si Si Si O Si O Si O O O Hf O O O O O O O Hf Hf O O O O O Hf Hf O O O O O O Hf Hf O O Hf O Hf O O Hf Hf O Hf Hf O O Hf O Hf O O Hf O O O O O O Hf O Hf O O Hf O O O Hf O Hf Hf O O Hf Hf O O Zr O Zr O O O O Hg Zr Hg O O O O Hg Zr O Hg O", "tags": "11101100100001111100010011001010101110101001101101000000001100000111111121221212111222211121221111211111122112211222122221212222112211121122211211111111111111111111", "positions_angstrom": [[2.407, 3.512, 11.787], [10.232, 4.687, 9.432], [2.513, 0.275, 9.327], [2.556, 7.418, 8.619], [3.281, 2.162, 11.597], [7.238, 1.732, 10.855], [2.048, 0.667, 7.792], [3.734, 3.728, 5.858], [1.442, 9.614, 9.745], [0.396, 8.59, 7.575], [4.088, 7.032, 8.269], [5.14, 9.681, 6.74], [4.251, 5.845, 7.181], [3.298, 9.394, 15.167], [5.416, 0.02, 11.914], [4.855, 2.625, 11.651], [0.162, 7.314, 9.825], [0.866, 5.595, 11.633], [7.866, 5.01, 7.47], [4.957, 4.532, 6.543], [5.914, 10.472, 7.941], [8.235, 10.48, 9.202], [1.022, 4.642, 8.432], [4.654, 8.32, 7.479], [0.37, 2.365, 16.288], [6.282, 8.908, 10.037], [7.579, 8.41, 7.77], [7.849, 2.363, 8.209], [10.278, 3.122, 14.986], [9.134, 9.117, 5.698], [9.18, 7.97, 14.826], [1.551, 3.405, 7.52], [7.074, 4.424, 9.79], [1.189, 8.236, 8.923], [8.598, 0.245, 14.26], [10.207, 5.915, 10.534], [4.383, 8.166, 11.574], [7.139, 3.821, 8.289], [3.559, 5.763, 11.667], [9.204, 5.132, 5.326], [2.275, 4.959, 11.138], [6.347, 9.361, 5.664], [3.873, 10.435, 6.067], [2.252, 4.913, 9.491], [4.955, 9.477, 10.796], [7.524, 7.031, 5.583], [6.22, 6.203, 11.69], [2.668, 1.644, 10.152], [2.306, 0.413, 6.208], [3.934, 10.031, 9.671], [7.704, 5.474, 5.921], [7.001, 9.549, 8.765], [0.225, 5.644, 5.714], [2.143, 3.384, 5.979], [7.676, 8.526, 6.145], [5.615, 3.677, 7.76], [6.231, 4.824, 5.514], [2.024, 1.841, 5.475], [4.898, 6.562, 9.545], [9.784, 1.905, 10.08], [0.423, 7.21, 5.258], [0.58, 5.734, 7.308], [1.295, 9.807, 5.543], [1.266, 4.502, 5.15], [0.193, 8.676, 5.983], [4.777, 6.66, 11.15], [7.321, 5.094, 11.234], [8.295, 1.548, 9.618], [8.756, 5.875, 11.245], [7.776, 1.556, 14.75], [7.378, 1.114, 16.266], [6.417, 2.417, 12.092], [9.193, 6.86, 22.016], [7.55, 6.106, 16.42], [7.444, 9.613, 23.789], [5.696, 8.324, 23.41], [5.65, 10.495, 18.174], [2.198, 4.34, 21.826], [2.154, 7.97, 18.387], [3.947, 1.93, 23.848], [5.598, 5.47, 18.277], [8.861, 8.153, 17.758], [7.494, 8.178, 19.946], [9.2, 3.081, 23.414], [0.445, 0.496, 22.315], [5.701, 4.332, 21.829], [0.449, 1.93, 23.843], [9.174, 0.187, 18.048], [0.465, 0.238, 20.096], [7.432, 2.958, 19.957], [9.194, 8.325, 23.408], [9.139, 9.358, 19.604], [3.941, 9.614, 23.784], [7.445, 7.172, 23.836], [3.98, 2.943, 19.969], [2.286, 2.554, 18.172], [3.946, 5.458, 20.242], [0.32, 9.907, 16.017], [7.445, 5.741, 22.309], [7.419, 1.541, 18.373], [7.445, 0.26, 20.1], [5.685, 2.619, 18.171], [5.773, 9.261, 19.761], [4.268, 0.944, 16.393], [2.139, 9.448, 19.751], [3.942, 7.174, 23.836], [3.945, 4.37, 23.781], [2.243, 3.998, 19.707], [0.394, 1.632, 18.124], [0.441, 9.616, 23.78], [3.944, 5.743, 22.309], [7.389, 6.668, 18.311], [7.492, 5.475, 20.091], [7.449, 1.928, 23.85], [3.946, 0.496, 22.322], [0.447, 4.371, 23.777], [3.986, 6.75, 18.498], [5.699, 9.583, 21.831], [2.196, 6.863, 22.012], [5.7, 3.078, 23.416], [2.198, 1.61, 22.027], [3.823, 7.622, 16.657], [5.695, 6.857, 22.019], [3.86, 0.263, 20.13], [2.193, 9.586, 21.826], [9.198, 4.335, 21.826], [2.198, 3.082, 23.412], [5.698, 1.607, 22.034], [3.974, 1.482, 18.389], [0.606, 2.455, 13.759], [9.196, 1.611, 22.03], [7.447, 0.493, 22.323], [0.465, 5.411, 20.234], [4.02, 8.216, 19.94], [2.19, 10.455, 17.97], [2.194, 8.326, 23.405], [2.265, 5.444, 18.302], [5.687, 4.06, 19.707], [0.444, 5.745, 22.304], [7.45, 4.369, 23.784], [9.189, 9.586, 21.829], [9.172, 4.077, 19.665], [0.582, 6.638, 18.589], [0.446, 7.175, 23.831], [6.568, 1.784, 13.61], [4.978, 9.318, 16.453], [9.062, 2.71, 18.13], [8.888, 9.576, 15.981], [0.272, 8.187, 19.883], [8.668, 2.882, 14.753], [2.84, 1.07, 12.661], [6.621, 8.975, 15.408], [8.995, 9.078, 12.129], [9.395, 6.294, 15.827], [3.316, 1.199, 14.615], [0.674, 7.08, 16.566], [0.425, 2.957, 19.745], [7.153, 3.878, 12.279], [5.791, 8.004, 18.077], [6.205, 9.591, 13.533], [1.891, 8.784, 16.441], [9.376, 5.536, 18.171], [10.391, 2.128, 11.964], [10.335, 4.734, 15.031]]}, "structure_after_r2SCAN": {"cell_angstrom": [10.5, 10.5, 29.0], "elements": "O O Si O Si O O O O O Si Si O O O O O O O Si O O Si O O O O O Si O O O O Si O Si O Si O O Si O O O Si O O O Si O Si Si Si Si Si O O O O O O O O O Si Si Si Si O Si O Si O O O Hf O O O O O O O Hf Hf O O O O O Hf Hf O O O O O O Hf Hf O O Hf O Hf O O Hf Hf O Hf Hf O O Hf O Hf O O Hf O O O O O O Hf O Hf O O Hf O O O Hf O Hf Hf O O Hf Hf O O Zr O Zr O O O O Hg Zr Hg O O O O Hg Zr O Hg O", "tags": "11101100100001111100010011001010101110101001101101000000001100000111111121221212111222211121221111211111122112211222122221212222112211121122211211111111111111111111", "positions_angstrom": [[2.298, 3.494, 11.779], [10.235, 4.68, 9.439], [2.493, 0.26, 9.314], [2.556, 7.418, 8.619], [3.196, 2.153, 11.585], [7.116, 1.708, 10.816], [2.048, 0.667, 7.792], [3.734, 3.728, 5.858], [1.419, 9.61, 9.761], [0.396, 8.59, 7.575], [4.088, 7.032, 8.269], [5.14, 9.681, 6.74], [4.251, 5.845, 7.181], [2.754, 9.326, 15.2], [5.236, 0.003, 11.902], [4.755, 2.645, 11.611], [0.143, 7.324, 9.829], [0.867, 5.64, 11.63], [7.866, 5.01, 7.47], [4.957, 4.532, 6.543], [5.914, 10.472, 7.941], [8.232, 10.482, 9.22], [1.022, 4.642, 8.432], [4.654, 8.32, 7.479], [0.022, 1.913, 16.321], [6.268, 8.926, 10.044], [7.579, 8.41, 7.77], [7.849, 2.363, 8.209], [10.109, 2.821, 15.072], [9.134, 9.117, 5.698], [8.584, 7.601, 14.687], [1.551, 3.405, 7.52], [7.078, 4.418, 9.792], [1.189, 8.236, 8.923], [8.126, -0.113, 14.1], [10.196, 5.915, 10.521], [4.343, 8.129, 11.539], [7.139, 3.821, 8.289], [3.568, 5.706, 11.671], [9.204, 5.132, 5.326], [2.258, 4.952, 11.137], [6.347, 9.361, 5.664], [3.873, 10.435, 6.067], [2.245, 4.917, 9.495], [4.904, 9.45, 10.756], [7.524, 7.031, 5.583], [6.213, 6.186, 11.686], [2.623, 1.624, 10.142], [2.306, 0.413, 6.208], [3.904, 9.995, 9.612], [7.704, 5.474, 5.921], [7.001, 9.549, 8.765], [0.225, 5.644, 5.714], [2.143, 3.384, 5.979], [7.676, 8.526, 6.145], [5.615, 3.677, 7.76], [6.231, 4.824, 5.514], [2.024, 1.841, 5.475], [4.898, 6.545, 9.539], [9.699, 1.96, 10.168], [0.423, 7.21, 5.258], [0.58, 5.734, 7.308], [1.295, 9.807, 5.543], [1.266, 4.502, 5.15], [0.193, 8.676, 5.983], [4.769, 6.623, 11.141], [7.311, 5.074, 11.24], [8.244, 1.549, 9.632], [8.76, 5.842, 11.266], [7.552, 1.33, 14.607], [7.16, 0.941, 16.15], [6.308, 2.411, 12.044], [8.752, 6.712, 22.02], [7.087, 5.896, 16.389], [7.002, 9.465, 23.794], [5.255, 8.176, 23.414], [5.262, 10.349, 18.155], [1.757, 4.193, 21.83], [1.718, 7.784, 18.409], [3.506, 1.782, 23.852], [5.151, 5.309, 18.265], [8.282, 8.001, 17.615], [7.056, 8.021, 19.913], [8.759, 2.934, 23.418], [0.004, 0.349, 22.32], [5.26, 4.184, 21.833], [0.008, 1.783, 23.847], [8.768, -0.021, 18.026], [0.014, 0.09, 20.099], [7.015, 2.798, 19.97], [8.753, 8.177, 23.412], [8.688, 9.209, 19.675], [3.5, 9.467, 23.788], [7.004, 7.025, 23.84], [3.585, 2.784, 19.983], [1.861, 2.368, 18.244], [3.505, 5.303, 20.234], [-0.29, 9.493, 15.628], [7.004, 5.594, 22.314], [7.011, 1.421, 18.408], [7.02, 0.118, 20.094], [5.295, 2.485, 18.168], [5.327, 9.109, 19.763], [3.819, 0.806, 16.434], [1.704, 9.27, 19.759], [3.501, 7.027, 23.84], [3.504, 4.222, 23.786], [1.835, 3.841, 19.744], [0.0, 1.45, 18.268], [-0.0, 9.468, 23.784], [3.503, 5.596, 22.314], [6.898, 6.494, 18.291], [7.052, 5.32, 20.07], [7.008, 1.78, 23.855], [3.505, 0.349, 22.326], [0.006, 4.223, 23.781], [3.541, 6.592, 18.498], [5.258, 9.435, 21.835], [1.755, 6.715, 22.016], [5.259, 2.931, 23.42], [1.757, 1.463, 22.032], [3.314, 7.494, 16.655], [5.254, 6.709, 22.024], [3.41, 0.092, 20.074], [1.752, 9.439, 21.83], [8.757, 4.188, 21.83], [1.757, 2.934, 23.416], [5.257, 1.46, 22.039], [3.593, 1.367, 18.41], [0.609, 2.428, 13.848], [8.755, 1.463, 22.034], [7.006, 0.346, 22.327], [0.016, 5.262, 20.23], [3.574, 8.066, 19.94], [1.589, 10.249, 17.927], [1.753, 8.179, 23.409], [1.837, 5.25, 18.293], [5.265, 3.925, 19.728], [0.003, 5.598, 22.308], [7.009, 4.221, 23.788], [8.748, 9.438, 21.834], [8.751, 3.939, 19.69], [0.185, 6.445, 18.59], [0.005, 7.027, 23.836], [6.364, 1.746, 13.548], [4.469, 9.176, 16.464], [8.673, 2.549, 18.155], [8.284, 9.427, 16.159], [-0.212, 8.026, 19.83], [8.599, 2.516, 14.524], [2.718, 1.063, 12.638], [6.165, 8.877, 15.471], [9.762, 8.766, 13.489], [8.972, 5.972, 15.918], [3.027, 1.187, 14.615], [0.168, 6.933, 16.58], [-0.001, 2.814, 19.822], [7.102, 3.842, 12.27], [5.311, 7.846, 18.072], [5.703, 9.558, 13.61], [1.414, 8.663, 16.444], [8.926, 5.412, 18.153], [10.311, 2.208, 12.045], [10.028, 4.408, 15.339]]}, "run_times": ["melt and quench of 2 cells with the learned potential PET-MAD, 64 runs (164 atoms): 2,432 to 6,068 s each on 4 vCPUs (AMD EPYC, Intel Xeon).", "r²SCAN relaxation, 117 runs (164 atoms): 139 to 2,108 s each on 16 vCPUs (AMD EPYC, Intel Xeon).", "HSE06 single point, 2 runs (164 atoms): 415 to 482 s each on 16 vCPUs (AMD EPYC)."]}